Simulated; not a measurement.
{"title": "Electromigration: the electrons' wind on Ru as it jumps into a vacancy of Ru", "method": "Plane-wave PAW DFT, at 570 eV with a Fermi–Dirac smearing of 0.1 eV and no spin–orbit coupling, in a cell of 72 sites at the cold lattice. r²SCAN relaxed this named jump's ends, from shaken starts, and its path, by a nudged elastic band of five images, and searched its start and top for lower electronic states. Other routes through the crystal weren't searched here. On a spline through that band, and with no further relaxation, 9 images (half of them by symmetry) gave self-consistent Hamiltonians on 6×6×6 k-points, which the program projected on s, p and d orbitals on 2×2×2. The highest energy is that of a parabola through the top three. The wind is from our own script, and not from that program. It sets each Hamiltonian into the infinite crystal, solves for the scattered waves at the Fermi level (broadened by 0.06 eV) to all orders, fills them as a current would with one relaxation time for all, and sums their work on the atom and its yielding neighbours. Between images it interpolates the Hamiltonians by a cubic, and takes more points of that wherever the force peaks. PBEsol, RPBE and LAK take the same path, scaled to each one's own volume of the crystal, and start from the same spin state. This is a jump in the bulk, whereas atoms in a thin line mostly move along its boundaries and faces. LAK's energies aren't given.", "our tests": "From cells of 64 sites to ones of 108 or 125, r²SCAN's K changed by 1 to 11% for the own atoms of Al, Cu and Mo, by 9 µΩ·cm (over half of a value near zero) for Rh's, and by 40% for Ni in NiAl. From about 100 sites to twice as many, it changed by 7% for that jump and by 4% for one of Al in CuAl2. Twice as many images changed it by 2% or less for Mn in Cu and Nb in Al3Nb, by 3 and 12 µΩ·cm (17% and nearly all, of values near zero) for Ir in IrAl and Rh in RhSi, and by 6 to 48% for Co in Cu, Rh, Ir, W and Co2Si, whose electronic state seems to switch on the way. A band of 11 images changed it by at most 5% in five crooked jumps, and twice the broadening raised Mo's by 11%. On unrelaxed jumps in PBEsol, a rough second route through the program's own linear response gave the force at the top within about 15% in Cu and Al and 35% in Mo. The single relaxation time is untested, and matters most where electrons and holes nearly cancel.", "lab check": "This method missed its lab check. Against 14 firmly measured effective charges times resistivities, nearly all in noble or simple metals, the main method had the wrong sign in 1 (sodium, whose cold cell distorted), and erred by a factor of 1.7 on average, with a wrong sign counted as tenfold. Against 14 less certain ones it had the wrong sign in 4, and the factor was 3.3. In transition metals its sign was wrong in 3 of 4. Most measurements include the direct force, and laboratories differ severalfold. We found none for Ru, Mo, Rh, Ir, W or a compound.", "host": {"formula": "Ru", "structure": "hcp", "space group": "P6_3/mmc (194)", "a, b and c in r²SCAN, Å": [2.705, 2.705, 4.264]}, "jump": {"sites": "from the Ru site to another", "length, Å": 2.7, "in units of a, b and c": [1.0, 1.0, 0.0], "its path, in r²SCAN": "With its copies this jump leads only within layers."}, "result": {"about": "K is the current's work over the whole jump, divided by the jump's length, the charge e and the current density. It's negative where the atom is pushed along the electrons' flow, towards the anode, and K over the metal's resistivity is the wind's part of this jump's effective charge Z*. The field's direct force isn't in it. An element's measured Z* combines all the jumps that carry it through the crystal, and a solute's also has the flow of vacancies around it.", "the wind's coefficient K, in µΩ·cm, for a current along the jump": {"r²SCAN": 128, "PBEsol": 126, "RPBE": 132, "LAK": 132}, "K with the Fermi level 0.05 eV lower and higher, in r²SCAN": [137, 118], "direction": "As calculated, with the current along the jump, the wind pushes it against the electrons' flow in each method, and their range is 5% of their mean. K's real sign may be the opposite, since this method often had the wrong sign against the few, uncertain measurements in transition metals.", "the size of its mean force at 10 MA/cm², in r²SCAN, eV/µm": 0.13, "the highest energy over the start, with no current, eV": {"r²SCAN": 2.36, "PBEsol": 2.44, "RPBE": 2.17}, "rates": {"about": "The common logarithm of (kT/h) exp(−E/kT), per second, for this jump once the vacancy is there, with the highest energy as E. The prefactor is assumed, so it may be a power of ten or two off. In our tests, larger cells changed such barriers by up to 7%, or by up to about 2.5 powers of ten at 105 °C.", "105 °C": {"r²SCAN": -18.6, "PBEsol": -19.6, "RPBE": -16.0}, "400 °C": {"r²SCAN": -4.5, "PBEsol": -5.1, "RPBE": -3.1}}}, "along the path, in r²SCAN": {"the atom's progress along the jump at each image, Å": [0.01, 0.32, 0.65, 1.01, 1.35, 1.7, 2.05, 2.39, 2.69], "energy at each image, eV": [0.0, 0.38, 1.28, 2.11, 2.36, 2.11, 1.28, 0.38, 0.0], "K in each stretch between images, µΩ·cm": [27, 85, 161, 228, 227, 161, 85, 27], "its nearest atoms in r²SCAN, Å": {"at the start": ["2 Ru at 2.63", "2 Ru at 2.64", "2 Ru at 2.65", "2 Ru at 2.69", "2 Ru at 2.71", "1 Ru at 2.72"], "at the top": ["1 Ru at 2.38", "1 Ru at 2.44", "1 Ru at 2.45", "1 Ru at 2.54", "4 Ru at 2.81"]}, "the whole defect's resistivity, µΩ·cm per at.%": {"by our script, with Ziman's formula, along the jump": {"at the start": 7.51, "at the middle image": 14.9}, "at the start, as a mean over directions": {"by that formula": 7.08, "by the program's own solver, in r²SCAN": 6.8}}}, "series": ["The electrons' wind on the host atoms in conductors for wiring", "The electrons' wind on atoms that jump 2.70 Å into a vacancy of Ru"], "structures, in r²SCAN": {"crystal": {"primitive vectors, Å": [[2.7045, 0.0, 0.0], [-1.3523, 2.3422, 0.0], [0.0, 0.0, 4.2635]], "atoms, Å": ["Ru 0 1.5615 1.0659", "Ru 1.3523 0.7807 3.1976"], "supercell, in primitive vectors": [[2, 4, 0], [-4, -2, 0], [0, 0, 3]]}, "the jump's two sites, Å": [[0.0, 1.5615, 1.0659], [1.3523, 3.9036, 1.0659]], "the atom and its nearest at the start, from its first site": ["Ru 0.007 0.013 0", "Ru 1.352 -0.771 2.122", "Ru 1.352 -0.771 -2.122", "Ru 0.032 1.58 2.122", "Ru 0.032 1.58 -2.122", "Ru -1.358 -0.784 2.132", "Ru -1.357 -0.784 -2.132", "Ru 2.697 0.013 0", "Ru -1.338 2.345 0", "Ru 1.352 -2.341 0", "Ru -2.703 0.002 0", "Ru -1.353 -2.34 0", "Ru 2.672 1.58 2.122", "Ru 2.673 1.58 -2.123", "Ru -2.708 1.558 2.132", "Ru -2.708 1.558 -2.131", "Ru 0 -3.118 2.132", "Ru 0 -3.118 -2.131", "Ru -0.002 0.008 4.254", "Ru -0.002 0.008 -4.255"], "the atom and its nearest at the top, from its first site": ["Ru 0.824 1.079 -0.001", "Ru 2.893 -0.107 0", "Ru -0.021 1.574 2.24", "Ru -0.021 1.574 -2.241", "Ru -1.372 2.354 0", "Ru 1.333 -0.739 2.076", "Ru 1.334 -0.741 -2.077", "Ru 2.656 1.558 2.073", "Ru 2.656 1.558 -2.074", "Ru 1.354 -2.358 0", "Ru 4.072 2.35 0", "Ru -1.311 -0.781 -2.126", "Ru -1.312 -0.781 2.126", "Ru 1.373 3.867 2.127", "Ru 1.373 3.868 -2.126", "Ru -2.664 -0.022 0", "Ru 0.041 4.663 0", "Ru -1.35 -2.383 0", "Ru 2.741 4.704 0"]}, "run_times": ["r²SCAN relaxation of the perfect crystal (2 atoms): 9 s on 8 vCPUs (AMD EPYC).", "r²SCAN relaxations and nudged elastic band in the DFT code (71 atoms): 3,793 s on 16 vCPUs (AMD EPYC).", "r²SCAN single points along a jump, with their models in local orbitals, in the DFT code (71 atoms): 2,613 s on 16 vCPUs (Intel Xeon 6975P-C).", "PBEsol stresses of the perfect crystal, for its volume, in the DFT code (2 atoms): 14 s on 8 vCPUs (AMD EPYC).", "PBEsol single points along a jump, with their models in local orbitals, in the DFT code (71 atoms): 2,159 s on 16 vCPUs (Intel Xeon 6975P-C).", "RPBE stresses of the perfect crystal, for its volume, in the DFT code (2 atoms): 15 s on 8 vCPUs (AMD EPYC).", "RPBE single points along a jump, with their models in local orbitals, in the DFT code (71 atoms): 2,020 s on 16 vCPUs (Intel Xeon 6975P-C).", "LAK stresses of the perfect crystal, for its volume, in the DFT code (2 atoms): 19 s on 8 vCPUs (AMD EPYC).", "LAK single points along a jump, with their models in local orbitals, in the DFT code (71 atoms): 4,102 s on 16 vCPUs (Intel Xeon).", "r²SCAN residual resistivity in the DFT code (71 atoms): 307 s on 16 vCPUs (AMD EPYC)."]}